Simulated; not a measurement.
{"formula": "K2S3O6", "space_group": "Pnma", "property": "Bader charges", "method": {"name": "r²SCAN, with Bader's analysis of the density", "program": "our DFT code", "known_error": "In our tests on over 100 crystals, our DFT code's and VASP's mean charges of an element differed by 0.01 e in the median, and by about 0.3 e at most, in perchlorates, where our DFT code's match a calculation with all the electrons."}, "notes": ["Sites are numbered by element in the order of the structure's list, and are given only where an element's atoms differ by 0.05 e or more.", "A Bader charge is not an oxidation state: in a salt it's usually smaller, and in an alloy it also counts how the atoms share the space.", "Our own script averages the atoms' charges, and gives any maximum of the density on a bond between two like atoms of a non-metal or metalloid to those atoms.", "The remaining notes are on the crystal's structure and ground state.", "The gap in r²SCAN is typically 20 to 30% too narrow, by our tests."], "values": {"mean_charges_e": {"K": 0.91, "S": 2.19, "O": -1.39}, "charges_of_unlike_sites_e": {"S1": 3.36, "S2": -0.13, "S3": 3.32}, "mean_basin_volumes_Å3": {"K": 20.1, "S": 12.7, "O": 18.4}}, "structure": {"cell": {"a": 9.818, "b": 5.726, "c": 13.676}, "sites": [["K", "4c", 0.1316, 0.25, 0.0907], ["K", "4c", 0.1769, 0.25, 0.7608], ["S", "4c", 0.031, 0.25, 0.3219], ["S", "4c", 0.0926, 0.25, 0.4703], ["S", "4c", 0.305, 0.25, 0.4699], ["O", "4c", 0.3255, 0.25, 0.576], ["O", "4c", 0.3836, 0.25, 0.1648], ["O", "8d", 0.0826, 0.0376, 0.2764], ["O", "8d", 0.1448, 0.5381, 0.9228]], "relaxed_in": "r²SCAN", "starting_structure": "a calculated one from the Materials Project"}, "ground_state": {"method": "r²SCAN", "program": "our DFT code", "energy_above_hull_meV_per_atom": 41, "magnetic_order": "none"}, "run_times": {"this_property": ["Our DFT code, r²SCAN single point with Bader charges (44 atoms, 60 k-points): 46 s on 16 vCPUs (Intel Xeon)."]}}